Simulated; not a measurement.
{"formula": "Fr2LiTmAt6", "space_group": "Fm-3m", "property": "relaxed structure and formation energy", "method": {"name": "r²SCAN+rVV10", "program": "our DFT code", "known_error": "On compounds with a large volume per atom in our tests, it missed measured formation enthalpies by 0.06 eV per atom and volumes by 1.7% on average."}, "notes": ["DFT took every step of the relaxation. No distortion of lower symmetry was looked for, except any that an order of spins or orbitals brings, so the crystal may be unstable against one.", "The values with spin–orbit coupling rest on a further run, with no atom moved. All the others leave it out. In our tests on six compounds, our DFT code and VASP differed by 0.01 eV per atom on average in the coupling's effect on the formation energy.", "The hull is built from a list of measured and predicted phases of these elements, in the same method. Most of those were relaxed by a learned potential and then loosely by DFT, which in a few left the potential's cell as it was.", "Our list of phases has no other structure of this formula, so none was compared.", "Nearly all the compounds of At and Fr from which the hull is built are copies of like elements' compounds, so a missing competing phase is likelier than usual.", "Tm is calculated as trivalent, with its 4f electrons held in the core, so their moment and levels are left out. Its PAW file is pslibrary's, regenerated with an added f projector that was set by agreement with VASP.", "Astatine and francium have no stable isotopes, so this crystal is radioactive.", "The gap in r²SCAN+rVV10 is usually too narrow, unless a real 4f level lies inside it.", "With spin–orbit coupling a gap in r²SCAN+rVV10 is usually too narrow, so it needn't be nearer the real one than the gap without.", "Its values with spin–orbit coupling are our DFT code's without it, plus the changes that VASP finds in r²SCAN, since our DFT code can't add it with our PAW files that hold 4f electrons in the core."], "values": {"formation_energy_eV_per_atom": -1.39, "energy_above_hull_meV_per_atom": 9, "band_gap_eV": 3.19, "gap_is_direct": true, "least_direct_gap_eV": 3.19, "density_g_per_cm3": 6.95, "volume_Å3_per_atom": 44.97, "magnetic_order_without_4f_moments": "none", "formation_energy_with_spin_orbit_eV_per_atom": -1.272, "band_gap_with_spin_orbit_eV": 2.57, "least_direct_gap_with_spin_orbit_eV": 2.57, "dimensions_of_bonding": 3, "is_polar": false, "nearest_neighbours_Å": {"Li–At": 3.03, "Tm–At": 3.05, "Fr–At": 4.3}, "neighbours": {"Fr": "12 At at 4.30 Å [FrAt₁₂ cuboctahedron]", "Li": "6 At at 3.03 Å [LiAt₆ octahedron]", "Tm": "6 At at 3.05 Å [TmAt₆ octahedron]", "At": "1 Li at 3.03 Å, 1 Tm at 3.05 Å and 4 Fr at 4.30 Å"}, "lowest_mixture_of_other_formulas": [{"formula": "Fr3Tm2At9", "space_group": "P6_3/mmc", "share_of_atoms": 0.467, "formation_energy_eV_per_atom": -1.447, "structure_is_by_analogy": true}, {"formula": "Fr3TmAt6", "space_group": "P4_2/m", "share_of_atoms": 0.333, "formation_energy_eV_per_atom": -1.484, "structure_is_by_analogy": true}, {"formula": "LiAt", "space_group": "P6_3/mmc", "share_of_atoms": 0.2, "formation_energy_eV_per_atom": -1.147, "structure_is_by_analogy": true}], "energy_above_that_mixture_meV_per_atom": 9}, "structure": {"cell": {"a": 12.162}, "sites": [["Fr", "8c", 0.25, 0.25, 0.25], ["Li", "4a", 0, 0, 0], ["Tm", "4b", 0.5, 0.5, 0.5], ["At", "24e", 0.249, 0, 0]], "relaxed_in": "r²SCAN+rVV10", "before_relaxation": {"source": "a guess, made by putting other elements into another crystal's structure, with its cell estimated from like compounds, by learned potentials and a fit to DFT's volumes", "space_group": "Fm-3m", "cell": {"a": 12.434}, "sites": [["Fr", "8c", 0.25, 0.25, 0.25], ["Li", "4a", 0, 0, 0], ["Tm", "4b", 0.5, 0.5, 0.5], ["At", "24e", 0.2514, 0, 0]]}}, "notes_on_the_results": {"notes": ["The formation energy is relative to bcc Fr (a calculated form, as the solid has never been made), bcc Li, hcp Tm (taken without spin, though weak 5d moments would lower that metal by about 25 meV per atom in r²SCAN with 4f frozen) and solid At₂ (a calculated form, as the solid has never been made).", "The relaxed crystal is itself among the listed phases, one built by analogy with a form of Cs₂LiYI₆.", "Holding 4f in the core leaves false steps in formation energy from one lanthanide to the next. The energy above the hull mostly cancels these steps. A frozen 4f shell overstates the lanthanides' contraction. In our r²SCAN tests against measured cells, insulators' volumes were typically 2% too large with Pr or Nd and 1 to 2% too small with Dy to Tm, against 0.5% too large with Y, La or Lu. Tm's empty 4f level may really lie below the conduction band, and narrow the gap. Spin–orbit coupling, left out unless a result names it, is strong in At. In our r²SCAN tests it raised four astatides' formation energies by 0.2 eV per At atom, lowered KAtF₄'s by as much, and narrowed the astatides' gaps by up to 0.9 eV.", "No moments survive from a start with parallel spins.", "The band gap is direct, at Γ.", "In VASP's r²SCAN, the gap with spin–orbit coupling is 2.62 eV, against 3.24 eV without it. Its band edges weren't searched for again with spin–orbit coupling, so its gap with that may be too wide."]}, "run_times": {"relaxation_and_ground_state": ["Our DFT code, r²SCAN+rVV10 single point (10 atoms, 3×3×3 k-mesh, spin-polarised): 24 s on 4 vCPUs (AMD EPYC).", "Our DFT code, r²SCAN+rVV10 relaxation (10 atoms, 3×3×3 k-mesh, 16 steps): 2.3 min on 4 vCPUs (AMD EPYC).", "Our DFT code, r²SCAN+rVV10 relaxation (10 atoms, 5×5×5 k-mesh, 2 steps): 27 s on 16 vCPUs (Intel Xeon).", "Our DFT code, r²SCAN+rVV10 single point with band energies, 2 runs (10 atoms, 3×3×3 k-mesh): 11 s (bands at 2 k-points) and 18 s (bands at 22 k-points) on 4 vCPUs (AMD EPYC)."]}}